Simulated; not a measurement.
{"formula": "Mg2NbCo5B2", "space_group": "P4/mbm", "property": "orbital make-up of the electronic states", "method": {"name": "r²SCAN, with Löwdin's projections of the states", "program": "our DFT code", "known_error": "In our tests on 61 crystals, our DFT code and VASP agreed within 0.05 eV on a centre and 1 point on a share nine times in ten, but another choice of orbitals often changes a share by 10 to 60% of itself, and typically moves a centre by 0.1 eV, or by 0.3 for an early metal's d and 0.7 for a metal's p."}, "notes": ["Our DFT code projects the states on free atoms' orbitals, made orthogonal by Löwdin's method, and our own script averages over energy, so counts and shares are approximate.", "A shell's centre is the mean energy of the middle 80% of its filled states, over all its element's atoms, and its marks are the means around their 10% and 90% points. Its count includes its share of the bonds, so a formally empty shell has one too.", "Energies are from the Fermi level, and states are counted down to −12 eV, or −17 for Nb 4d and B 2p. A shell may have gaps between its marks, so its centre is a mean and needn't be a level. Weight in a distant band can pull a mark far out, and the centre too.", "Densities of states are of both spins, and are converged to about 5%, except beside narrow peaks and in dips. Those at the Fermi level are averaged over about 0.1 eV, so beside a steep edge they take in its tail.", "The rest of the states lies in shells that aren't named, such as most elements' outer s, or in no orbital, as between the atoms. Most metals' empty p shells aren't projected on, so their neighbours' counts and shares take in part of that weight.", "The remaining notes are on the crystal's structure and ground state.", "r²SCAN puts the magnetic metals Cr, Fe and Co too low in energy beside many of their compounds, so one that has been made can seem unstable, most of all where that element is among its competing phases.", "r²SCAN can give a metal moments that are too large, or that the real one lacks, and can choose the wrong order."], "values": {"filled_shells": {"Nb 4d": {"electrons_per_atom": 4.4, "centre_eV": -3.03, "lower_mark_eV": -4.7, "upper_mark_eV": -1.2}, "Co 3d": {"electrons_per_atom": 8.0, "centre_eV": -2.0, "lower_mark_eV": -4.1, "upper_mark_eV": -0.8}, "B 2p": {"electrons_per_atom": 2.8, "centre_eV": -4.28, "lower_mark_eV": -6.6, "upper_mark_eV": -1.4}}, "states_at_the_fermi_level_per_eV_per_atom": 0.3, "mean_states_per_eV_per_atom_in_ranges_from_the_fermi_level": {"−1.5 to 0 eV": 1.25, "−0.3 to 0 eV": 0.34, "0 to 0.3 eV": 0.24, "0 to 1.5 eV": 0.57}, "shares_at_the_fermi_level_percent": {"Co 3d": 65, "B 2p": 12, "Nb 4d": 7, "the rest": 16}, "states_at_the_fermi_level_per_eV_per_atom_of_its_element": {"Nb 4d": 0.2, "Co 3d": 0.39, "B 2p": 0.18}}, "structure": {"cell": {"a": 8.794, "c": 2.887}, "sites": [["Mg", "4g", 0.177, 0.677, 0], ["Nb", "2a", 0, 0, 0], ["Co", "2c", 0, 0.5, 0.5], ["Co", "8j", 0.0691, 0.2245, 0.5], ["B", "4g", 0.382, 0.882, 0]], "relaxed_in": "r²SCAN", "starting_structure": "a calculated one from the Alexandria database"}, "ground_state": {"method": "r²SCAN", "program": "our DFT code", "energy_above_hull_meV_per_atom": 138, "magnetic_order": "antiferromagnetic"}, "notes_on_the_results": {"notes": ["Within 1.5 eV of the Fermi level the density of states, per eV and atom and averaged over about 0.1 eV, is highest (2.10) at −1.10 eV. It stays above half of that from −2.88 to −0.58 eV, which reaches beyond those 1.5 eV. Within 1.5 eV of the Fermi level it is lowest (0.22) at +0.20 eV."]}, "run_times": {"this_property": ["Our DFT code, r²SCAN single point with density of states (40 atoms, 108 k-points, 828-point k-mesh for the density of states, spin-polarised): 14 min on 16 vCPUs (Intel Xeon)."]}}